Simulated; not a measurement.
{"formula": "Lu2Ge2O7", "space_group": "P4_12_12", "property": "effective masses", "method": {"name": "r²SCAN without spin–orbit coupling or phonons, as the bare bands' conductivity masses, averaged over each edge's carriers at 300 K", "program": "The DFT code and BoltzTraP2 26.3.1"}, "notes": ["A carrier's mass is the harmonic mean over directions.", "The distance to the next band is the least at one k-point, among the states within 0.1 eV of the edge.", "r²SCAN puts lutetium's filled 4f level too high, so it may form the valence top here or mix into it, where a real crystal's doesn't.", "The remaining notes are on the crystal's structure and ground state.", "A real form can lie above another if it is made at high pressure or temperature. DFT can also misrank two forms, as r²SCAN puts rutile above anatase, and hcp Co above bcc.", "The gap in r²SCAN is typically 20 to 30% too narrow, by our tests."], "caution": "Some of these results are doubtful; see the notes after them.", "values": {"electron_mass_mₑ": 0.42, "electron_masses_by_direction_mₑ": {"in the ab plane": 0.46, "along c": 0.37}, "electron_density_of_states_mass_mₑ": 0.42, "effective_density_of_conduction_states_at_300_K_per_cm3": 6.7e+18, "conduction_bottom_at": "Γ", "distance_to_the_next_conduction_band_eV": 1.16, "hole_mass_mₑ": 9.5, "hole_masses_by_direction_mₑ": {"in the ab plane": 15, "along c": 5.6}, "hole_density_of_states_mass_mₑ": 11, "effective_density_of_valence_states_at_300_K_per_cm3": 8.8e+20, "valence_top_at": "Γ", "distance_to_the_next_valence_band_eV": 0.0}, "structure": {"cell": {"a": 6.725, "c": 12.236}, "sites": [["Lu", "8b", 0.1271, 0.3559, 0.1143], ["Ge", "8b", 0.101, 0.1497, 0.6322], ["O", "4a", 0.8045, 0.8045, 0], ["O", "8b", 0.0362, 0.0783, 0.8709], ["O", "8b", 0.0646, 0.6623, 0.1793], ["O", "8b", 0.1429, 0.3217, 0.2938]], "relaxed_in": "r²SCAN", "starting_structure": "a calculated one from the Materials Project"}, "ground_state": {"method": "r²SCAN", "program": "dft", "energy_above_hull_meV_per_atom": 18, "magnetic_order": "none"}, "notes_on_the_results": {"notes": ["The remaining notes are on the crystal's structure and ground state.", "The crystal lies 18 meV per atom above another structure of this formula, one built by analogy with a form of Ho₂Ge₂O₇, in space group Fd-3m."], "on_the_method": {"known_error": "We have no test on bands as narrow as its holes', whose masses depend strongly on the functional, and whose real carriers often hop as small polarons, while in our tests the electrons' masses of 12 semiconductors were 8% off HSE06's."}}, "run_times": {"this_property": ["r²SCAN single point with band energies, 6 runs (44 atoms, 16 k-points): from 47 s (bands at 34 k-points) to 14 min (bands at 320 k-points) on 16 vCPUs (AMD EPYC), summing to 33 min.", "BoltzTraP2, band interpolation and Boltzmann transport (44 atoms, 18 bands, 236 irreducible k-points): 8 s on 4 vCPUs (Intel Xeon).", "Together these used 8.8 vCPU-hours."]}}